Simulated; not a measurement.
{"series": "on bare Co(0001): MF₆ dissociates at its bond to F", "what_changes": "the central atom M", "about": "These values are gathered from the members' own records, and the series may have further members that aren't given here. A pair of members is compared in the methods that have both. The methods disagree on it if two put it in opposite orders, each by more than any stated margin, and it's otherwise too close to tell if one is within that margin. Signs are counted likewise. A percentage is null where the mean size is within the margin. Agreement between methods doesn't show that they're right.", "quantities": [{"quantity": "the reaction energy, in eV", "methods_and_checks": ["Plane-wave PAW DFT on slabs in the DFT code, with no zero-point terms. A learned potential proposed the structures, r²SCAN+rVV10 converged them, and any other method is a single point on those. This sort of step missed our check against measurements. Against 10 barriers from the gas to the dissociation of H₂, CH₄ and NH₃ on elemental metals, derived from experiments, r²SCAN+rVV10 was off by 0.34 eV on average (55% of their mean size), and too low in 9. Of 24 differences over 0.3 eV between those cases, r²SCAN+rVV10 had the right sign in 24, and was off by 0.26 eV (35%) on average. Most of the references are for a rigid face, where ours relaxes. That of H₂ on Ru is on the way in from the gas, where ours is a later saddle. No precursor was checked. The methods' agreement is therefore also counted without them."], "members": [{"member": "Mo", "r²SCAN+rVV10": -2.39, "rev-vdW-DF2": -1.06, "RPBE": 0.4}, {"member": "W", "note": "Its own record lists a doubt.", "r²SCAN+rVV10": -1.27, "rev-vdW-DF2": -0.52, "RPBE": 1.15}], "agreement": {"margin": 0.03, "rev-vdW-DF2 against r²SCAN+rVV10": {"on_each_member's_sign": {"agree": 2, "disagree": 0}, "on_each_pair's_order": {"agree": 1, "disagree": 0}, "mean_difference": 1.04, "mean_absolute_difference_as_percent_of_the_mean_size": 56.8, "mean_absolute_difference_in_changes_between_members_as_percent_of_their_mean_size": 51.8}, "RPBE against r²SCAN+rVV10": {"on_each_member's_sign": {"agree": 0, "disagree": 2}, "on_each_pair's_order": {"agree": 1, "disagree": 0}, "mean_difference": 2.6, "mean_absolute_difference_as_percent_of_the_mean_size": 142.3, "mean_absolute_difference_in_changes_between_members_as_percent_of_their_mean_size": 33.0}}}]}